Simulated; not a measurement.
{"formula": "Cs2KMnF6", "space_group": "I4/mmm", "property": "band gap", "method": {"name": "HSE06, without phonons or spin–orbit coupling", "program": "dft", "known_error": "In our tests on 44 magnetic insulators of 3d metals, HSE06 missed the measured gap, mostly an edge of absorption, by 0.7 eV on average, and was usually too wide."}, "notes": ["The least direct gap is taken within one spin.", "Excitations within a partly filled d shell can absorb light far below this gap.", "Coordinates of k are in the reciprocal axes of the conventional cell.", "The remaining notes are on the crystal's structure and ground state.", "r²SCAN+U can choose the wrong magnetic order, or give one to a crystal that really has none."], "caution": "The crystal's structure or ground state is in some doubt; see the notes after the results.", "values": {"band_gap_eV": 3.58, "gap_type": "indirect, but nearly direct", "valence_top_at": "zone-boundary point k = (0.5, 0, 0.5)", "conduction_bottom_at": "zone-boundary point k = (0.5, 0.5, 0)", "least_direct_gap_eV": 3.6, "least_direct_gap_at": "zone-boundary point k = (0.5, 0.5, 0.5)", "sizes_of_the_largest_moments_within_atomic_spheres_μB": {"Mn": 3.31}}, "structure": {"cell": {"a": 6.293, "c": 9.332}, "sites": [["Cs", "4d", 0, 0.5, 0.25], ["K", "2a", 0, 0, 0], ["Mn", "2b", 0, 0, 0.5], ["F", "4e", 0, 0, 0.2743], ["F", "8h", 0.2893, 0.2893, 0]], "relaxed_in": "r²SCAN+U (U = 1.7 eV on Mn)", "starting_structure": "a calculated one from the Materials Project"}, "ground_state": {"method": "r²SCAN+U", "program": "dft", "energy_above_hull_meV_per_atom": 0, "band_gap_eV": 1.74, "magnetic_order": "ferromagnetic", "kind_of_order_is_decided_in_this_method": false}, "notes_on_the_results": {"notes": ["Both edges belong to the majority spin.", "The remaining notes are on the crystal's structure and ground state.", "The magnetic order is undecided, since the lowest states are too close to rank with confidence."]}, "run_times": {"this_property": ["HSE06 single point with band energies (10 atoms, 75 k-points, bands at 5 k-points, spin-polarised): 34 s on 16 vCPUs (AMD EPYC)."]}}